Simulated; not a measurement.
{"formula": "Ca4CdF10", "space_group": "R-3m", "property": "orbital make-up of the electronic states", "method": {"name": "r²SCAN, with Löwdin's projections of the states", "program": "our DFT code", "known_error": "In our tests on 61 crystals, our DFT code and VASP agreed within 0.05 eV on a centre and 1 point on a share nine times in ten, but another choice of orbitals often changes a share by 10 to 60% of itself, and typically moves a centre by 0.1 eV, or by 0.3 for an early metal's d and 0.7 for a metal's p."}, "notes": ["Our DFT code projects the states on free atoms' orbitals, made orthogonal by Löwdin's method, and our own script averages over energy, so counts and shares are approximate.", "A shell's centre is the mean energy of the middle 80% of its filled states, over all its element's atoms, and its marks are the means around their 10% and 90% points. Its count includes its share of the bonds, so a formally empty shell has one too.", "What a shell has below the lowest energy that is counted, as in the 2s bands of N, O and F, is left out, so its count can be short.", "In our tests against measurement (in arXiv:1505.05245 and arXiv:2007.11150), r²SCAN put the d states of Zn and Cd 1.6 to 3.2 eV too high.", "Energies are from the valence-band top, and states are counted down to −12 eV, or −17 for Cd 4d. A shell may have gaps between its marks, so its centre is a mean and needn't be a level. Weight in a distant band can pull a mark far out, and the centre too.", "The shares of the highest filled and the lowest empty state are means over any states that are degenerate with them. Those within 0.3 eV can differ, since a flatter band nearby can outweigh that state.", "The empty d shell of Ca is projected on for the shares, and not for the counts.", "The d shell of Ca is wide enough to take in part of the neighbours' states, so its weight in the filled states can be too high.", "The remaining notes are on the crystal's structure and ground state.", "The gap of a halide in r²SCAN is typically 25 to 35% too narrow, by our tests."], "caution": "Some of these results are doubtful; see the notes after them.", "values": {"filled_shells": {"Cd 4d": {"electrons_per_atom": 10.0, "centre_eV": -4.43, "lower_mark_eV": -4.9, "upper_mark_eV": -2.2}, "F 2p": {"electrons_per_atom": 5.8, "centre_eV": -1.38, "lower_mark_eV": -2.5, "upper_mark_eV": -0.4}}, "shares_within_0.3_eV_of_the_valence_band_top_percent": {"F 2p": 90, "Cd 4d": 9, "Ca 3d": 1, "the rest": 1}, "shares_within_0.3_eV_of_the_conduction_band_bottom_percent": {"F 2p": 11, "Ca 3d": 1, "the rest": 89}, "shares_of_the_highest_filled_state_percent": {"F 2p": 88, "Cd 4d": 12}, "shares_of_the_lowest_empty_state_percent": {"F 2p": 10, "the rest": 90}}, "structure": {"cell": {"a": 3.838, "c": 47.046}, "sites": [["Ca", "6c", 0, 0, 0.2001], ["Ca", "6c", 0, 0, 0.3996], ["Cd", "3a", 0, 0, 0], ["F", "6c", 0, 0, 0.0496], ["F", "6c", 0, 0, 0.15], ["F", "6c", 0, 0, 0.2502], ["F", "6c", 0, 0, 0.3497], ["F", "6c", 0, 0, 0.4498]], "relaxed_in": "r²SCAN", "starting_structure": "a calculated one from the Alexandria database"}, "ground_state": {"method": "r²SCAN", "program": "our DFT code", "energy_above_hull_meV_per_atom": 1, "magnetic_order": "none"}, "notes_on_the_results": {"notes": ["The rest of the states lies in shells that aren't named, such as most elements' outer s, or in no orbital, as between the atoms. At the conduction-band bottom it is so large that the named shells are a poor description. Most metals' empty p shells aren't projected on, so their neighbours' counts and shares take in part of that weight."]}, "run_times": {"this_property": ["Our DFT code, r²SCAN single point with density of states, 2 runs (15 atoms, 8×8×8 k-mesh, 17×17×17 k-mesh for the density of states): 58 to 68 s each on 16 vCPUs (Intel Xeon).", "Of these, the runs added for the analysis of the shells (methods run: r²SCAN) used 18 vCPU-minutes.", "Of these, the runs added for the analysis of the band edges (methods run: r²SCAN) used 15 vCPU-minutes.", "A calculation may also rest on runs that weren't added for it."]}}